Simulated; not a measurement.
{"formula": "Ag2MgSnSe4", "space_group": "I-4", "property": "quasiparticle band gap", "method": {"name": "G₀W₀ from r²SCAN with the DFT code's correction for the incomplete basis, without phonons or spin–orbit coupling, but for the values that name the coupling", "program": "The DFT code, with the basis correction from", "known_error": "In our tests on 29 compounds of Ag, G₀W₀ from r²SCAN with the basis correction and the self-energy's diagonal alone missed 16 measured band gaps by 0.2 eV on average (by 7% in the median) and by 0.4 at worst, and was too wide in 4 and too narrow in 12. It lay from 0.27 eV below to 0.70 eV above the 13 measured optical gaps, which excitons can lower, and differed from them by 9% in the median. Spin–orbit coupling was included in those tests."}, "notes": ["For the gap with spin–orbit coupling, each band edge is moved as the coupling moves it in r²SCAN."], "structure": {"cell": {"a": 6.075, "c": 11.688}, "sites": [["Ag", "2a", 0, 0, 0], ["Ag", "2c", 0, 0.5, 0.25], ["Mg", "2b", 0, 0, 0.5], ["Sn", "2d", 0, 0.5, 0.75], ["Se", "8g", 0.2378, 0.2527, 0.6245]], "relaxed_in": "r²SCAN+rVV10", "starting_structure": "a calculated one from the Alexandria database"}, "values": {"band_gap_eV": 1.59, "gap_type": "direct", "valence_top_at": "Γ", "conduction_bottom_at": "Γ", "least_direct_gap_eV": 1.59, "numerical_error_eV": 0.26, "quasiparticle_weight_at_valence_top": 0.74, "quasiparticle_weight_at_conduction_bottom": 0.78, "gap_between_the_same_states_in_r²SCAN_eV": 0.77, "gap_between_the_same_states_with_bare_exchange_eV": 6.8, "band_gap_with_spin_orbit_eV": 1.56, "least_direct_gap_with_spin_orbit_eV": 1.56}, "ground_state": {"method": "r²SCAN+rVV10", "program": "dft", "energy_above_hull_meV_per_atom": 19, "band_gap_eV": 0.73, "band_gap_with_spin_orbit_eV": 0.7, "magnetic_order": "none"}, "notes_on_the_results": {"notes": ["G₀W₀ starts from r²SCAN without rVV10, whose gap on this structure is 0.77 eV.", "On 64 k-points, with the screening and the empty bands cut off at 100 eV, G₀W₀'s gap is an unconverged 1.28 eV between the final edge states. Extrapolating the mesh, from 32 and 64 points, changes that by +0.06 eV. The DFT code's own correction for the incomplete basis, taken from two further runs on that finer mesh, one without it and one with it and with the program's own choice of bands and screening cutoff, changes it by +0.25 eV. The numerical error is about ±0.26 eV, mostly from the basis. The basis's share of that error isn't measured for this crystal, but is taken as 40% of the correction, and at least 0.25 eV.", "The compact d levels of Ag converge very slowly with the basis in GW, so where they form a band edge, the gap rests on the DFT code's correction for that basis, and may be off by a few tenths of an eV.", "As is usual, this G₀W₀ takes only the self-energy's diagonal, and linearises the quasiparticle equation. The weights Z are from the runs without the basis correction.", "The DFT code gives the quasiparticle levels and their correction for the basis, and our own scripts extrapolate them in k-points and interpolate them onto a denser mesh of k-points."]}, "run_times": {"this_property": ["G₀W₀@r²SCAN quasiparticle energies with their ground state, 2 runs (8 atoms, 553 bands, 100 eV screening cutoff): 19 s (32 k-points) and 35 s (4×4×4 k-mesh) on 16 vCPUs (AMD EPYC).", "r²SCAN+rVV10 single point with band energies, 2 runs (8 atoms, 5×5×5 k-mesh): 13 s (bands at 1 k-point) and 16 s (bands at 11 k-points) on 4 vCPUs (AMD EPYC).", "G₀W₀@r²SCAN quasiparticle energies without the basis correction, with their ground state (8 atoms, 4×4×4 k-mesh, 553 bands, 100 eV screening cutoff): 4.9 min on 4 vCPUs (Intel Xeon).", "G₀W₀@r²SCAN quasiparticle energies with the basis correction, with their ground state (8 atoms, 4×4×4 k-mesh, 347 bands, 100 eV screening cutoff): 4.4 min on 4 vCPUs (Intel Xeon).", "r²SCAN single point, 2 runs (8 atoms): 9 s (4×4×4 k-mesh) and 19 s (200 k-points) on 4 vCPUs (AMD EPYC).", "r²SCAN single point with band energies, 3 runs (8 atoms, 5×5×5 k-mesh): from 14 s (bands at 3 k-points) to 29 s (bands at 97 k-points) on 4 vCPUs (AMD EPYC), summing to 57 s.", "r²SCAN+SOC single point with band energies (8 atoms, 75 k-points, with a search for the band edges over many further k-points): 28 s on 16 vCPUs (AMD EPYC).", "Together these used 67 vCPU-minutes."]}}